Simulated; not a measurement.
{"formula": "KF", "space_group": "Fm-3m", "property": "the elastic constants, and the bulk, shear and Young's moduli, in a hybrid", "method": {"name": "small strains in a hybrid, starting from the crystal as relaxed in HSEsol", "program": "dft", "run_in": "HSEsol", "as_run": ["The DFT code strained the relaxed crystal in HSEsol. Its stresses are corrected for a coarse k-mesh by runs of r²SCAN."], "in_general": "The crystal is strained slightly along each independent direction, in the hybrid that relaxed it and its own magnetic order. Each cell's atoms are relaxed on a coarse k-mesh, and r²SCAN's change of stress on a fine one corrects for that, except in a magnetic or correlated insulator, or where a strain nearly closes r²SCAN's gap. The moduli are Hill's means at 0 K. The DFT code relaxes the crystal and each strained cell's atoms, and gives the stresses. Our own scripts combine them and fit the constants."}, "notes": ["The DFT code strained the relaxed crystal in HSEsol. Its stresses are corrected for a coarse k-mesh by runs of r²SCAN."], "structure": {"cell": {"a": 5.284}, "sites": [["K", "4a", 0, 0, 0], ["F", "4b", 0.5, 0.5, 0.5]], "relaxed_in": "HSEsol", "starting_structure": "a measured one from the Crystallography Open Database"}, "values": {"bulk_modulus_in_GPa": 35, "shear_modulus_in_GPa": 19, "Young's_modulus_in_GPa": 48}, "notes_on_the_results": {"notes": ["Elastic constants in GPa (atoms relaxed under strains of about 1%): C₁₁ = 74.1, C₁₂ = 15.5, C₄₄ = 14.0.", "A polycrystal, by Hill's mean: bulk modulus 35.0 GPa, shear modulus 18.9 GPa, Young's modulus 48.1 GPa, Poisson's ratio 0.27.", "Held at the hybrid's lattice and not its own, and with its atoms relaxed, r²SCAN gives a bulk modulus of 38.9 GPa and a shear modulus of 18.7 GPa."]}, "run_times": {"this_calculation": ["r²SCAN relaxation in a fixed cell for the elastic constants, 3 runs (2 atoms, 8×8×8 k-mesh, 1 step): 1 to 2 s each on 4 vCPUs (AMD EPYC), summing to 5 s.", "HSEsol relaxation in a fixed cell for the elastic constants, 2 runs (2 atoms, 5×5×5 k-mesh, 1 step): 5 to 6 s each on 16 vCPUs (AMD EPYC).", "r²SCAN single point for the elastic constants, 4 runs (2 atoms): from 2 s (5×5×5 k-mesh) to 2 s (8×8×8 k-mesh) on 4 vCPUs (AMD EPYC), summing to 8 s.", "Together these used 3.8 vCPU-minutes."]}}